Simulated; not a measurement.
{"formula": "SbF3", "space_group": "Pnma", "property": "lattice thermal conductivity", "of": {"temperature_K": 600}, "method": {"name": "the phonons' Boltzmann equation with three-phonon, four-phonon and isotope scattering, and wave-like tunnelling between branches, on forces from r²SCAN+rVV10", "program": "The DFT code, phono3py 4.13 and FourPhonon 1.3, with our own scripts for the force constants", "known_error": "In our tests near 300 K, some in PBEsol, crystals that were too anharmonic for this method or had imaginary modes came out at 0.3 to 4 times the measured value."}, "notes": ["An element's sites are numbered in the order in which the structure lists them.", "Wavevectors q are in the reciprocal axes of the conventional cell.", "The values leave out spin–orbit coupling.", "The remaining notes are on the crystal's structure and ground state.", "The gap of a halide in r²SCAN+rVV10 is typically 25 to 35% too narrow, by our tests."], "caution": "Some of these results are doubtful; see the notes after them.", "structure": {"cell": {"a": 7.604, "b": 7.364, "c": 4.358}, "sites": [["Sb", "4c", 0.0534, 0.25, 0.0469], ["F", "4c", 0.4866, 0.25, 0.8943], ["F", "8d", 0.1411, 0.5734, 0.9046]], "relaxed_in": "r²SCAN+rVV10", "starting_structure": "a guess, made by putting other elements into another crystal's structure, and relaxing or resizing it with learned potentials"}, "values": {"conductivity_W_per_m_K": null}, "ground_state": {"method": "r²SCAN+rVV10", "program": "dft", "energy_above_hull_meV_per_atom": 5, "magnetic_order": "none"}, "notes_on_the_results": {"notes": ["The conductivity isn't settled, since at 600 K the calculated widths of its phonons are on average 30.1% of their frequencies, counting none as over 100%, and we trust this perturbation theory only up to 8%. Without four-phonon scattering, whose calculated rates are unsure once they are so high, the mean width would be 15.7%. The fitted force constants give no imaginary phonon.", "Much of the heat would pass by tunnelling between modes, which this method overestimates in a crystal of weakly bound layers, chains or molecules. The solution itself came to 0.85 W/(m K), as a mean over directions. That and the figures below may be far off, and count as no values. In our tests, crystals that were too anharmonic mostly came out at 0.4 to 0.9 times their measured conductivities, but CuI at 4 times. The force constants were fitted to the forces in 86 randomly displaced supercells, with Born charges found by perturbation theory with r²SCAN.", "By direction, the solution came to 0.47 W/(m K) along a, 1.08 along b and 0.99 along c. The lowest isn't settled, since much of it is tunnelling between modes, which this method overestimates across weakly bound layers or chains. The middle principal value, 0.99, may be too high, since 68% of it is tunnelling between modes, which this method overestimates across weakly bound chains or molecules.", "The heat capacity is 2.61 MJ/(m³ K). In displacements as large as classical thermal motion's, the cubic forces are 26% of the harmonic ones. The strongest bonds set that figure, which says little of a loosely held atom. Over all the modes, most of which carry little heat, the phonons' widths are on average 30.1% of their frequencies, and would be 15.7% without four-phonon scattering. Four-phonon collisions make 41% of the scattering of those that carry the heat.", "Half of the heat is carried by phonons below 121 cm⁻¹, and nine tenths below 466, in a spectrum that reaches 584 and whose widest gap runs from 341 to 390. Half is carried by free paths of over 0.30 nm, in modes that hold 12% of the heat capacity. Half is carried by phonons that are faster than 1.8 km/s, and half by those that live longer than 0.16 ps. These medians follow whichever modes still carry the heat, so more scattering can raise them.", "By frequency, in steps of 100 cm⁻¹ from zero, the shares of the heat are 47, 16, 9, 6, 16 and 7%. By branch, counted from the lowest at each wavevector, the first 6 carry 9, 10, 9, 3, 3 and 3%, and the other 42 together 64%.", "These are the 8 modes with the largest shares of the heat on this mesh of 539 wavevectors, each with its number of equivalent wavevectors, its frequency, speed and lifetime, and their joint share: branch 2 at q = (0, 1/7, 0), ×2, 10 cm⁻¹, 1.7 km/s, 7.1 ps, 0.9%; branch 3 at q = (1/7, 1/7, 0), ×4, 24 cm⁻¹, 2.8 km/s, 1.4 ps, 0.9%; branch 1 at q = (1/7, 0, 0), ×2, 9 cm⁻¹, 1.3 km/s, 9.5 ps, 0.7%; branch 3 at q = (1/7, 0, 0), ×2, 13 cm⁻¹, 2.1 km/s, 3.2 ps, 0.6%; branch 3 at q = (1/7, 1/7, 1/11), ×8, 31 cm⁻¹, 2.9 km/s, 0.49 ps, 0.6%; branch 3 at q = (0, 1/7, 0), ×2, 21 cm⁻¹, 3.2 km/s, 1.2 ps, 0.6%; branch 2 at q = (0, 0, 1/11), ×2, 9 cm⁻¹, 1.4 km/s, 5.4 ps, 0.5%; branch 3 at q = (0, 0, 1/11), ×2, 24 cm⁻¹, 3.6 km/s, 0.79 ps, 0.5%. The modes nearest Γ also stand for the longer waves that the mesh misses, so their shares, and those of the lowest frequencies, depend on the mesh. The four-phonon rates are sampled at random, so the lifetime and share of a mode that is scattered mostly that way can be far off.", "It would be 29% higher without four-phonon scattering, the same with one isotope of each element, and 2% lower by relaxation times, which treat every collision as resisting the flow. Tunnelling between modes gives 69% of it, or 0.58 W/(m K), which is left out of the shares of the heat above. In grains of 100 nm, whose walls scatter every phonon, it is 0.84 W/(m K), or 99% as much. That includes 0.58 W/(m K) of tunnelling, which was calculated again with the walls' scattering added to the modes' widths. Of the heat in those grains, tunnelling aside, half is carried below 121 cm⁻¹ and nine tenths below 466, and the lowest three branches carry 27%. Tunnelling isn't calculated again for the mean values without four-phonon scattering and with one isotope of each element, but is held at 0.58 W/(m K).", "By the fitted force constants, the lowest optical mode at Γ is 41 cm⁻¹, moving the atoms mostly along b, with 82% of its kinetic energy on Sb and 18% on F; and the lowest mode of the waves that double the cell, at q = (1/2, 0, 1/2), is 9 cm⁻¹, with 89% of its kinetic energy on F (45% on F2 and 44% on F1) and 11% on Sb. Under 40 cm⁻¹ the fit can be off by tens of cm⁻¹, and can hide a weak instability. A mode can be low because its atoms are heavy, so these shares needn't show which atom is held most loosely.", "At 600 K its phonons are strongly damped. Heat then also shifts their frequencies, which is left out, and can change the value by a third or more.", "A separate calculation of its harmonic spectrum, by frozen waves, found no imaginary mode at its own wavevectors.", "The remaining notes are on the crystal's structure and ground state.", "The crystal's relaxation moved far from the starting structure.", "The crystal lies 5 meV per atom above another structure of this formula, a measured one (COD 1527327) in space group Ama2."]}, "run_times": {"this_property": ["Drawing of randomly displaced supercells: 2 s on 4 vCPUs (Intel Xeon).", "r²SCAN+rVV10 single point, 90 runs: from 5 s (48 atoms, 8 k-points) to 34 s (80 atoms, 2×2×2 k-mesh) on 16 vCPUs, summing to 17 min.", "r²SCAN DFPT permittivity and Born charges with their ground state (16 atoms, 54 k-points, further k-points of its own for the field's response): 10 s on 16 vCPUs (AMD EPYC).", "phono3py and FourPhonon, phonon Boltzmann transport with three-phonon scattering and randomly sampled four-phonon processes, after a fit of force constants to given forces (16 atoms, 539 three-phonon q-points): 3.2 min on 16 vCPUs (AMD EPYC).", "Together these used 5.5 vCPU-hours."]}}